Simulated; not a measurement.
{"formula": "C10H18BaN2O18", "space_group": "C2/m", "property": "refractive index and optical absorption", "method": {"name": "r²SCAN+rVV10 by independent particles, moved to HSE06's gap, without excitons, local fields, phonons or spin–orbit coupling", "program": "dft", "known_error": "In our tests on three crystals of molecules or rare-gas atoms the refractive index was 6 to 9% too high, partly because their relaxed cells are denser than the measured ones."}, "notes": ["Local fields, which are strong in a molecule or a molecular ion, would lower the index most along its bonds, and can halve the birefringence, though they hardly changed a carbonate's.", "The onsets rest on HSE06's gap, which is too narrow in such crystals, and leave out excitons, which lower a real edge and so take back much of that error, or reverse it. In our two tests, that gap lay 0.3 and 0.4 eV above the measured edge of absorption.", "Coordinates of k are in the reciprocal axes of the conventional cell.", "The remaining notes are on the crystal's structure and ground state.", "In a crystal of molecules, the gap in r²SCAN+rVV10 was typically 35 to 45% narrower than by G₀W₀ in our tests."], "values": {"refractive_index_at_long_wavelengths": 1.6, "electronic_permittivity": 2.57, "refractive_index_at_589_nm": 1.62, "refractive_index_at_589_nm_by_polarisation": {"nearly perpendicular to the bc plane": 1.49, "at 3° from c": 1.62, "along b": 1.73}, "birefringence_at_long_wavelengths": 0.231, "birefringence_at_589_nm": 0.245, "abbe_number": 57, "onset_of_direct_absorption_at_1_per_μm_eV": 5.31, "onset_above_band_gap_eV": 0.42, "onset_of_direct_absorption_at_10_per_μm_eV": 6.11, "direct_absorption_at_589_nm_per_μm": 0, "efficiency_of_an_ideal_solar_cell_0.5_μm_thick_by_direct_absorption_percent": 0.0}, "structure": {"cell": {"a": 12.394, "b": 13.005, "c": 5.595, "beta": 103.72}, "sites": [["Ba", "2a", 0, 0, 0], ["C", "4i", 0.4502, 0, 0.3916], ["C", "8j", 0.1233, 0.2072, 0.3995], ["C", "8j", 0.1293, 0.257, 0.1518], ["O", "4i", 0.2227, 0, 0.9994], ["O", "8j", 0.1086, 0.1151, 0.4178], ["O", "8j", 0.1164, 0.195, 0.9738], ["O", "8j", 0.1361, 0.2737, 0.5792], ["O", "8j", 0.1457, 0.3513, 0.1471], ["N", "4i", 0.3471, 0, 0.4821], ["H", "4i", 0.2804, 0, 0.3305], ["H", "8j", 0.0508, 0.432, 0.7228], ["H", "8j", 0.129, 0.2387, 0.7443], ["H", "8j", 0.1564, 0.4354, 0.4116], ["H", "8j", 0.2412, 0.44, 0.0515]], "relaxed_in": "r²SCAN+rVV10", "starting_structure": "a measured one from the Crystallography Open Database"}, "ground_state": {"method": "r²SCAN+rVV10", "program": "dft", "energy_above_hull_meV_per_atom": 79, "magnetic_order": "none"}, "notes_on_the_results": {"notes": ["Every transition is moved up by 1.35 eV, which makes the least direct gap 5.10 eV, as in HSE06. The band gap in HSE06 is 4.89 eV, and without phonons nothing is absorbed between the two.", "The transition across r²SCAN+rVV10's least direct gap, at a point near k = (0.85, 0, −0.47), is forbidden or nearly so: its Kane energy 2|p|²/m is under 0.01 eV. The first transition at that point whose mean Kane energy is 1 eV or more lies 2.03 eV higher.", "Some polarisation reaches 1 per μm at 5.27 eV, and at 6.13 eV all of them do, a spread of 0.86 eV. The first polarisation lies nearly perpendicular to the bc plane and the last at 6° from a, 15° apart. In between, the strongest absorption falls back to 0.82 per μm, at 5.58 eV.", "Up to 12 eV, the mean ε₂, smoothed by 0.1 eV, has peaks of 1.8 at 7.2 eV, 1.7 at 9.4 eV and 2.3 at 10.1 eV."]}, "run_times": {"this_property": ["HSE06 single point with band energies (49 atoms, 18 k-points, bands at 7 k-points): 33 s on 16 vCPUs (AMD EPYC).", "r²SCAN+rVV10 single point with independent-particle optics (49 atoms, 45 k-points, 210 bands, k·p interpolation between the k-points): 19 s on 16 vCPUs (AMD EPYC).", "r²SCAN+rVV10 single point with independent-particle optics (49 atoms, 45 k-points, 1 k-point for the optics, 77 empty bands): 21 s on 16 vCPUs (AMD EPYC).", "Together these used 19 vCPU-minutes."]}}